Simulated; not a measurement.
{"property": "capture of carriers at a defect's level", "host": "α-Al₂O₃", "formula": "Al2O3", "space_group": "R-3c", "defect": "Hf on a site of Al next to Y on a site of Al", "symbol": "Hf_Al–Y_Al", "level": "(-1/-2)", "method": "Every value is calculated by DFT, and not measured, in our plane-wave PAW DFT code. Each is under its method's name: the screened hybrid HSE06; DD-r²SCAN, which is r²SCAN with a share of 1/ε∞ = 0.322 of unscreened exact exchange; the middle-range hybrid HISS; or plain r²SCAN, whose gap is too narrow. The cell has 190 sites, on r²SCAN's lattice, with one mean-value k-point and smooth cutoffs centred on 510 eV (HSE06 and HISS) and 540 eV (DD-r²SCAN and r²SCAN). Each charge's start came from a search of many sites, shapes and spins in r²SCAN and HSE06, on an earlier build. HSE06 relaxed those starts. To find two states that a downhill path joins, one charge's structure is then given the other charge and relaxed. Each method relaxed both states at those spins, and followed each along the line through the minima, with closed shells kept unpolarised. Lower electronic states were searched for at both minima's structures, and not at the other points. The points take a looser SCF tolerance than the default, which moved a test's energy by under 0.2 meV. Where the carrier leaves its orbital on the defect, the difference of the two curves is extended as a straight line. Levels have Kumagai and Oba's correction (Phys. Rev. B 89, 195205), and count from that method's own band edges. The ions beyond the cell are added, as a second vibration that a point charge displaces, to the relaxation energies, Huang–Rhys factors, light, barriers and cross-sections. Cross-sections follow Alkauskas, Yan and Van de Walle (Phys. Rev. B 90, 075202), on each method's anharmonic curves. All take HSE06's electron–phonon coupling with the bands within 26 meV of the edge, uncorrected for the cell's charge, and a point charge's Sommerfeld factor at HSE06's harmonic mean mass. That analysis is by our own code. There is no spin–orbit coupling, dispersion term, vibrational entropy or narrowing of the gap by vibrations.", "lab_check": {"result": "This kind missed most of the marks that were set before it was compared with measurements. Only its levels passed. The figures are HSE06's, mostly for Si, Ge and GaN, and no gate oxide or silicon nitride was checked.", "levels": "Passed in HSE06 and DD-r²SCAN, and missed in the other two. 55 of 57 were found, and missed by 0.13 eV on average (10% of the gap), and by up to 0.67. DD-r²SCAN's missed by 0.13, HISS's by 0.18 and r²SCAN's by 0.28. Differences within a host missed by 0.14 eV, which is 90% of their mean size, though those over 0.2 eV had the right sign in 93% of pairs. The only three in oxides (Ga₂O₃ and ZnO) were all about 0.4 eV too shallow (34 to 71% of their depth). HSE06's gaps of GaN and AlN are 8% too narrow, and the other hybrids' 5 to 16% too wide. Oxides' gaps may be further off.", "relaxation_energies": "Missed. 20 were too large by 0.17 eV on average (53% of the measured mean), as an offset and not a factor, and the other hybrids' were larger still. In GaN about 0.07 eV of that comes from how the measured ones are defined. Changes within a host were good to 28%, and those over 0.1 eV had the right sign in 96% of pairs. Ten phonon energies were 37% too low, largely as they leave out the ions beyond the cell.", "light": "Missed. All 16 energies were too low, by 0.45 eV on average (17%; DD-r²SCAN's missed by 12% and HISS's by 11%) and by up to 1.3 in ZnO, though changes over 0.2 eV within a host all had the right sign. Ten widths in GaN were within 11% on average, but their order was unreliable.", "cross_sections": "Missed badly. 30 of 44 got a value. The 16 that release under three times their relaxation energy were off by a median factor of 10, and by up to 10⁵. The other 14 were off by a median factor of about 6,000, and by up to 10¹⁰ or more, nearly all too low, as were all 7 at attractive centres.", "barriers": "Missed. The cross-sections' own had a value for only 11, which missed by 0.02 eV on average, or as much as their size. Of the 16 classical barriers on the curves, 8 were under 0.1 eV, and the rest were 0.12 to 2.3 eV. So a high barrier or a small cross-section here doesn't show that the real capture is slow."}, "known_error": "A random sample, of 69 levels of 25 defects, was repeated in HSE06 in a cell about twice as large, at one k-point. In gaps over 2 eV the levels moved by 0.3% of the gap on average, the relaxation energies by 1.5% of their mean and the barriers by 5% of theirs. In narrower gaps those were 1.3%, 7% and 27%, the last mostly in a few cases. Cross-sections typically moved under twofold, but at worst by over 10⁵ (in Ge). By the later, fuller set of those repeats, about one in nine distances between the minima, and one in seven Huang–Rhys factors, moved by 10% or more. Searching 26 crossings in all coordinates changed their barriers by about 20% of their mean, and lowered 5 by over 0.1 eV. In a small cell, VASP's HSE06 repeated 172 sums of the two relaxation energies to 0.3% of their mean in the wider gaps, and to 0.5% in the narrower. In one more it ended in another electronic state, and was 55% higher. A barrier that rests on an extended curve is rough. Searching 61 defects again, with three times the random moves, found a lower state at 7 of their 183 stable charges (4%).", "definitions": "Q is the mass-weighted distance along the straight line from the higher charge's minimum (x = 0) to the lower's (x = 1). A charge's relaxation energy is its energy at the other's structure above its own minimum. Its phonon energy is from the cell's curvature along Q about that minimum, and its Huang–Rhys factor counts the phonons in its relaxation. A barrier on the curves is the least classical energy at which the two states meet, with the carrier at its band's edge. Tunnelling or a crossing off the line can make a real activation energy far lower, and a repulsive centre's field adds to it. Marcus's is (released − λ)²/4λ, for the mean relaxation energy λ, where the two are within twofold. A capture is inverted if it releases more than the final charge's relaxation energy. Light's energies are vertical ones, between the level and that band's edge. They're given where they lie in the gap and both charges keep the carrier on the defect, and don't show that it glows. A width is at half height, for a Gaussian. It takes one vibration along the line for all those in the cell, and so is narrower than they would give wherever soft and stiff ones both take part. A cross-section is for direct capture by many phonons alone, into one final structure, and is the coefficient over √(3kT/m), with the density-of-states mass. It leaves out capture through excited or hydrogen-like states, other vibrations, Auger capture and light, so a real one can be far larger. The carrier is taken to be in its band, though many oxides trap holes by themselves. A host's atom between the sites, with an empty site beside it, has sometimes just swung aside by about 1 Å, with its bonds whole. A small v is a vacancy.", "notes_with_values_in_HSE06_unless_they_name_another_method": ["Some of these results are doubtful; see the notes after them."], "band_gap_eV": {"HSE06": 8.11, "DD-r²SCAN": 10.15, "HISS": 9.45, "r²SCAN": 7.15}, "level_above_valence_band_eV": {"HSE06": 6.96, "DD-r²SCAN": 8.02, "HISS": 7.67, "r²SCAN": 6.13}, "distance_between_the_minima_u½Å": {"HSE06": 1.54, "DD-r²SCAN": 1.55, "HISS": 1.53, "r²SCAN": 1.58}, "longest_move_of_an_atom_Å": {"HSE06": 0.1, "DD-r²SCAN": 0.08, "HISS": 0.08, "r²SCAN": 0.11}, "part_of_each_relaxation_energy_from_ions_beyond_the_cell_eV": 0.39, "states": [{"charge": -1, "net_spin_μB": 0, "structure_in_HSE06": "One Hf lies on a 6-fold site of Al, with 6 O at 1.99 to 2.23 Å. One Y lies on a 6-fold site of Al, with 6 O at 2.08 to 2.26 Å. Those two atoms are 3.05 Å apart. Of the host's other atoms, these have drawn apart: Al–O from 1.97 to 2.63 Å, Al–O from 1.97 to 2.75 Å and Al–O from 1.97 to 2.77 Å.", "relaxation_energy_eV": {"HSE06": 1.03, "DD-r²SCAN": 1.09, "HISS": 1.08, "r²SCAN": 1.02}, "phonon_energy_meV": {"HSE06": 47, "DD-r²SCAN": 49, "HISS": 50, "r²SCAN": 46}, "Huang_Rhys_factor": {"HSE06": 17.0, "DD-r²SCAN": 18.0, "HISS": 18.0, "r²SCAN": 17.0}}, {"charge": -2, "net_spin_μB": 1, "structure_in_HSE06": "One Hf lies on a 6-fold site of Al, with 6 O at 2.01 to 2.26 Å. One Y lies on a 6-fold site of Al, with 6 O at 2.09 to 2.28 Å. Those two atoms are 2.92 Å apart. Of the host's other atoms, these have drawn apart: Al–O from 1.97 to 2.75 Å, Al–O from 1.97 to 2.85 Å and Al–O from 1.97 to 2.86 Å.", "relaxation_energy_eV": {"HSE06": 1.03, "DD-r²SCAN": 1.09, "HISS": 1.08, "r²SCAN": 1.02}, "phonon_energy_meV": {"HSE06": 48, "DD-r²SCAN": 49, "HISS": 50, "r²SCAN": 46}, "Huang_Rhys_factor": {"HSE06": 17.0, "DD-r²SCAN": 18.0, "HISS": 17.0, "r²SCAN": 17.0}}], "electron_capture": {"reaction": "Hf_Al–Y_Al(-1) + e⁻ → Hf_Al–Y_Al(-2)", "centre": "repulsive", "energy_released_eV": {"HSE06": 1.16, "DD-r²SCAN": 2.13, "HISS": 1.77, "r²SCAN": 1.03}, "barrier_on_the_curves_eV": {"HSE06": 0.0, "r²SCAN": 0.0}, "Marcus's_barrier_eV": {"HSE06": 0.0, "DD-r²SCAN": 0.25, "HISS": 0.11, "r²SCAN": 0.0}, "emitted_light_eV": {"HSE06": 0.13, "DD-r²SCAN": 1.04, "HISS": 0.69}, "its_width_at_0_K_eV": {"DD-r²SCAN": 0.65}, "absorbed_light_that_frees_the_carrier_eV": {"HSE06": 2.19, "DD-r²SCAN": 3.22, "HISS": 2.86, "r²SCAN": 2.05}, "direct_multiphonon_cross_section_at_300_K_cm²": {"HSE06": 8.8e-17, "DD-r²SCAN": 9.3e-19, "HISS": 1.1e-17, "r²SCAN": 9.9e-17}, "its_range_among_the_hybrids_in_decades": 2.0, "in_HSE06": {"coupling_eV_per_u½Å": 0.056, "coupling_taken_at": "Hf_Al–Y_Al(-2)", "Sommerfeld_factor_at_300_K": 0.011, "coefficient_at_300_K_cm³_per_s": 1.7e-09, "cross_section_cm²": {"150 K": 2.4e-17, "450 K": 1.5e-16}, "its_activation_energy_near_300_K_eV": 0.04}}, "hole_capture": {"reaction": "Hf_Al–Y_Al(-2) + h⁺ → Hf_Al–Y_Al(-1)", "centre": "attractive", "energy_released_eV": {"HSE06": 6.96, "DD-r²SCAN": 8.02, "HISS": 7.67, "r²SCAN": 6.13}, "barrier_on_the_curves_eV": {"HSE06": "over 2.5", "DD-r²SCAN": "over 2.5", "HISS": "over 2.5", "r²SCAN": "over 2.5"}, "Marcus's_barrier_eV": {"HSE06": "over 2.5", "DD-r²SCAN": "over 2.5", "HISS": "over 2.5", "r²SCAN": "over 2.5"}, "emitted_light_eV": {"HSE06": 5.92, "DD-r²SCAN": 6.93, "HISS": 6.59, "r²SCAN": 5.1}, "its_width_at_0_K_eV": {"HSE06": 0.64, "DD-r²SCAN": 0.65, "HISS": 0.65, "r²SCAN": 0.63}, "absorbed_light_that_frees_the_carrier_eV": {"HSE06": 7.99, "DD-r²SCAN": 9.11, "HISS": 8.75, "r²SCAN": 7.15}, "doubts_on_the_cross_section": "In HSE06 the capture releases over three times its relaxation energy, where one vibration gives far too little, and other routes usually take over. An attractive centre often captures much faster through its hydrogen-like states.", "direct_multiphonon_cross_section_at_300_K_cm²": {"HSE06": "under 1e-24", "DD-r²SCAN": "under 1e-24", "HISS": "under 1e-24", "r²SCAN": "under 1e-24"}, "in_HSE06": {"coupling_eV_per_u½Å": 0.037, "coupling_taken_at": "Hf_Al–Y_Al(-1)", "Sommerfeld_factor_at_300_K": 31.0}}, "agreement_between_methods": {"the_level_lies": {"in the gap's upper half": "HSE06, DD-r²SCAN, HISS and r²SCAN"}, "the_lower_barrier_on_the_curves_is": {"the electron's": "HSE06, DD-r²SCAN, HISS and r²SCAN"}, "the_electron's_capture_is": {"inverted": "HSE06, DD-r²SCAN, HISS and r²SCAN"}, "the_hole's_capture_is": {"inverted": "HSE06, DD-r²SCAN, HISS and r²SCAN"}, "range_of_λ_among_the_hybrids_as_percent_of_its_mean": 6}, "atoms_in_HSE06": {"orbital_that_takes_the_carrier": "By Löwdin's projections at x = 0.5 and one k-point, which can make like atoms differ, it has 57% on Hf1 (mostly d) and 23% on Y1 (mostly d), and 0% on the half of the atoms that is furthest from the defect.", "bonds_and_near_distances_that_change_most_Å_from_-1_to_-2": ["Hf1–Y1 3.05 → 2.92", "O1–Hf1 1.987 → 2.078", "O8–Y1 2.210 → 2.266", "O2–Al4 1.890 → 1.833", "O1–Al3 1.996 → 1.952", "Al2–O6 2.067 → 2.024", "O12–Y1 3.144 → 3.186"], "columns": "atom | place at x = 0, in Å from the defect's middle | move to x = 1, in Å | moments at x = 0 and 1, in μB", "nearest_atoms": ["Hf1 | -1.16 0.72 0.67 | 0.04 -0.05 0.00 | 0.00 0.48", "Y1 | 1.16 -0.72 -0.67 | -0.05 0.03 0.05 | 0.00 0.22", "O1 | -2.18 2.30 0.03 | -0.02 0.01 -0.02 | 0.00 0.03", "O2 | 0.74 1.13 0.24 | 0.03 0.07 -0.02 | 0.00 0.03", "O3 | -2.07 -1.04 0.07 | -0.04 -0.03 0.00 | 0.00 0.03", "O4 | 0.09 -2.33 0.10 | 0.00 -0.06 -0.01 | 0.00 0.02", "O5 | 3.13 -0.76 0.10 | 0.00 0.00 0.01 | 0.00 0.01", "O6 | -0.41 -0.63 2.19 | 0.00 -0.03 0.07 | 0.00 0.02", "O7 | -2.70 0.74 2.26 | 0.01 -0.01 0.01 | 0.00 0.01", "O8 | 2.06 -1.99 -2.25 | -0.02 0.00 0.01 | 0.00 0.01", "O9 | 1.92 0.71 -2.20 | 0.00 0.00 0.00 | 0.00 0.00", "O10 | -0.39 2.04 2.30 | 0.01 0.01 0.01 | 0.00 0.01", "O11 | -0.32 -0.98 -2.36 | -0.02 0.01 0.00 | 0.00 0.00", "Al1 | -1.06 0.63 -2.11 | -0.02 0.02 0.10 | 0.00 0.02", "Al2 | -1.18 0.73 3.54 | 0.01 -0.01 -0.02 | 0.00 0.01", "Al3 | -3.61 2.13 1.41 | 0.04 -0.01 -0.02 | 0.00 0.01", "Al4 | 1.30 2.19 -1.22 | -0.01 0.01 -0.01 | 0.00 0.00", "O12 | 2.84 -3.28 0.03 | 0.00 -0.01 0.00 | 0.00 0.00"]}, "curves_in_HSE06": {"columns": "x | Q in u½Å | the cell's energy in eV above its own minimum, of Hf_Al–Y_Al(-1) | of Hf_Al–Y_Al(-2). Brackets mark a point that the curve leaves out, as one charge's electrons are changing their state there or before it, and a dash one that wasn't obtained.", "points": ["-2.02 | -3.11 | 2.600 | –", "-1.48 | -2.28 | 1.401 | (3.367)", "-0.97 | -1.49 | 0.601 | 2.371", "-0.47 | -0.72 | 0.140 | 1.349", "0.00 | 0.00 | 0.000 | 0.634", "0.25 | 0.39 | 0.040 | 0.359", "0.50 | 0.77 | 0.160 | 0.161", "0.75 | 1.16 | 0.360 | 0.040", "1.00 | 1.54 | 0.639 | 0.000", "1.47 | 2.26 | 1.375 | 0.143", "1.96 | 3.01 | 2.439 | 0.604", "2.45 | 3.77 | 3.817 | 1.404", "2.96 | 4.57 | 5.572 | 2.603"]}, "host_crystal": {"primitive_cell_Å": ["-4.7596 0.0000 0.0000", "2.3798 -4.1219 0.0000", "-2.3798 1.3740 4.3321"], "supercell_matrix": [[-2, -3, -1], [0, 2, -1], [3, 0, -1]], "nearest_image_Å": 12.7, "means_over_directions_in_r²SCAN": {"optical_permittivity": 3.1, "static_permittivity": 10.1, "mean_longitudinal_optical_phonon_meV": 108}, "masses_of_one_band_and_valley_in_HSE06": {"electron": {"density_of_states": 0.38, "harmonic_mean": 0.38}, "hole": {"density_of_states": 2.1, "harmonic_mean": 0.9}}}, "notes_on_the_results": {"notes_with_values_in_HSE06_unless_they_name_another_method": ["This Hf_Al–Y_Al(-1) lies 0.51 eV above the lowest that was found at that charge, and so is metastable. The level between the two charges' lowest states is at 7.46 eV from the valence band's edge."]}, "run_times": ["HSE06 relaxation and search for lower electronic states in our DFT code, 4 runs (190 atoms): 28 to 49 s each on one H100.", "HSE06 in our DFT code: both charges' relaxations, the points of both curves, and the searches for lower electronic states (190 atoms): 192 s on one H100.", "HSE06 relaxation of the perfect supercell, and band edges in the primitive cell, in our DFT code (190 atoms): 22 s on one H200.", "HSE06 electron–phonon couplings with the band edges in our DFT code (190 atoms): 109 s on one H100.", "DD-r²SCAN in our DFT code: both charges' relaxations, the points of both curves, and the searches for lower electronic states (190 atoms): 274 s on one H100.", "DD-r²SCAN relaxation of the perfect supercell, and band edges in the primitive cell, in our DFT code (190 atoms): 14 s on one H200.", "HISS in our DFT code: both charges' relaxations, the points of both curves, and the searches for lower electronic states (190 atoms): 299 s on one H100.", "HISS relaxation of the perfect supercell, and band edges in the primitive cell, in our DFT code (190 atoms): 28 s on one H200.", "r²SCAN in our DFT code: both charges' relaxations, the points of both curves, and the searches for lower electronic states (190 atoms): 739 s on 32 vCPUs (Intel Xeon 6975P-C).", "r²SCAN relaxation of the perfect supercell, and band edges in the primitive cell, in our DFT code (190 atoms): 12 s on 32 vCPUs (AMD EPYC)."]}